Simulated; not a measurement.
{"formula": "Y2Co2Zn", "space_group": "C2/c", "property": "relaxed structure and formation energy", "method": {"name": "r²SCAN", "program": "dft", "known_error": "On magnetic metals in our tests, it missed measured formation enthalpies by 0.08 eV per atom and volumes by 2% on average. Its competing phases and elements may have used any of our builds. Put on one zero, their energies agreed within 0.13 meV per atom in nine of ten, but about one magnetic run in fifty ended in another state."}, "notes": ["A learned potential took the relaxation's first steps, and DFT finished it. No distortion of lower symmetry was looked for, except any that an order of spins or orbitals brings, so the crystal may be unstable against one.", "The hull is built from a list of measured and predicted phases of these elements, in the same method. Most of those were relaxed by a learned potential and then loosely by DFT, which in a few left the potential's cell as it was.", "In our tests the cohesive energies of 22 transition metals missed by 0.4 eV per atom on average, and a compound carries its elements' errors in proportion.", "The states at the Fermi level are averaged over about 0.1 eV.", "The formation energy is relative to hcp Y (ferromagnetic in r²SCAN, unlike the real metal; the moments lower that metal by about 40 meV per Y atom), ferromagnetic fcc Co (lower in r²SCAN than its usual form) and hcp Zn.", "r²SCAN puts the magnetic metals Cr, Fe and Co too low in energy beside many of their compounds, so one that has been made can seem unstable, most of all where that element is among its competing phases. In our tests, the formation energies of CoSb, Co₂P, Zr₂Co, HfCo₂, FeGe, FeSi and Cr₃Si lay about 0.1 to 0.2 eV per atom above measured ones, but those of Pt's alloys with Cr or Fe (CrPt₃, FePt, FePt₃ and Fe₃Pt) lay about as far below.", "r²SCAN can give a metal moments that are too large, or that the real one lacks, and can choose the wrong order."], "values": {"formation_energy_eV_per_atom": -0.15, "energy_above_hull_meV_per_atom": 86, "cohesive_energy_eV_per_atom": 3.98, "band_gap_eV": 0.0, "states_at_fermi_level_per_eV_per_atom": 0.48, "unenhanced_sommerfeld_coefficient_mJ_per_K2_per_mol_of_atoms": 1.13, "density_g_per_cm3": 6.44, "volume_Å3_per_atom": 18.62, "magnetic_order": "antiferromagnetic", "kind_of_order_is_decided_in_this_method": true, "net_moment_μB_per_formula_unit": 0.0, "dimensions_of_bonding": 3, "is_polar": false, "nearest_neighbours_Å": {"Co–Co": 2.23, "Co–Zn": 2.57, "Y–Co": 2.87}, "neighbours": {"Y": "6 Co at 2.87 to 2.96 Å, 4 Zn at 3.12 to 3.30 Å and 5 Y at 3.45 to 3.50 Å", "Co": "1 Co at 2.23 Å, 2 Zn at 2.57 Å and 6 Y at 2.87 to 2.96 Å", "Zn": "4 Co at 2.57 Å and 8 Y at 3.12 to 3.30 Å"}, "shortest_distances_of_other_pairs_Å": {"Zn–Zn": 4.0}, "lowest_mixture_of_other_formulas": [{"formula": "Y4CoZn3", "space_group": "P4/mmm", "share_of_atoms": 0.533, "formation_energy_eV_per_atom": -0.322, "structure_is_from": "Alexandria"}, {"formula": "Y3Co8", "space_group": "Im-3m", "share_of_atoms": 0.44, "formation_energy_eV_per_atom": -0.14, "structure_is_by_analogy": true}, {"formula": "YCo", "space_group": "R-3m", "share_of_atoms": 0.027, "formation_energy_eV_per_atom": -0.116, "structure_is_from": "the Materials Project"}], "energy_above_that_mixture_meV_per_atom": 86}, "structure": {"cell": {"a": 9.495, "b": 5.38, "c": 7.509, "beta": 103.94}, "sites": [["Y", "8f", 0.1461, 0.1476, 0.1453], ["Co", "8f", 0.1478, 0.3481, 0.5056], ["Zn", "4e", 0, 0.628, 0.25]], "relaxed_in": "r²SCAN", "before_relaxation": {"source": "a calculated one from the Alexandria database", "space_group": "C2/c", "cell": {"a": 9.507, "b": 5.324, "c": 7.561, "beta": 104.49}, "sites": [["Y", "8f", 0.1451, 0.1521, 0.1447], ["Co", "8f", 0.1462, 0.3484, 0.507], ["Zn", "4e", 0, 0.6328, 0.25]]}}, "notes_on_the_results": {"notes": ["Another structure of this formula, one from Alexandria in space group Immm, lies 31 meV per atom below the crystal. That structure has a formation energy of −0.181 eV per atom and 18.6 Å³ per atom, and is listed with 5 atoms in its primitive cell. On its own mesh of k-points, that structure's gap is zero in r²SCAN."]}, "run_times": {"relaxation_and_ground_state": ["The learned potential PET-OMat, first guess at the structure, which DFT may not use (10 atoms): 9 s on 4 vCPUs (AMD EPYC).", "r²SCAN single point, 2 runs (10 atoms): 18 s (64 k-points, spin-polarised) and 22 s (240 k-points, light settings) on 4 vCPUs (AMD EPYC).", "r²SCAN single point, 13 runs (spin-polarised): from 12 s (10 atoms, 240 k-points, light settings) to 78 s (20 atoms, 240 k-points) on 16 vCPUs (AMD EPYC), summing to 6.2 min.", "r²SCAN relaxation, 3 runs (spin-polarised): from 23 s (10 atoms, 200 k-points, 6 steps) to 56 s (10 atoms, 200 k-points, 7 steps) on 16 vCPUs (AMD EPYC), summing to 1.9 min.", "r²SCAN single point (20 atoms, 120 k-points, spin-polarised, light settings): 62 s on 16 vCPUs (AMD EPYC).", "r²SCAN single point with band energies (10 atoms, 480 k-points, bands at 580 k-points, spin-polarised): 73 s on 16 vCPUs (AMD EPYC).", "Together these used 2.8 vCPU-hours."]}}